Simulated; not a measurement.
{"formula": "Sc14ZrTi", "space_group": "Amm2", "property": "magnetic ground state among collinear orders", "method": {"name": "r²SCAN", "program": "dft", "known_error": "On metals with no moment on V to Ni or in an f shell in our tests, it told rightly whether a magnet has a net moment or is an antiferromagnet in 4 of 7, gave moments to 7 of 18 that have no magnetic order, and made weak magnets' moments several times too large. Its competing phases and elements may have used any of our builds. Put on one zero, their energies agreed within 0.13 meV per atom in nine of ten, but about one magnetic run in fifty ended in another state."}, "notes": ["The moments are spins alone, and a site's is that within a sphere whose radius is about 0.4 of its atom's shortest bond.", "A label such as Sc1 counts that element's sites, in the structure's order.", "r²SCAN can give a metal moments that are too large, or that the real one lacks, and can choose the wrong order."], "caution": "Some of these results are doubtful; see the notes after them.", "structure": {"cell": {"a": 10.481, "b": 6.529, "c": 11.369}, "sites": [["Sc", "2a", 0, 0, 0], ["Sc", "2a", 0, 0, 0.5003], ["Sc", "4c", 0.2536, 0, 0.1652], ["Sc", "4c", 0.258, 0, 0.6634], ["Sc", "4d", 0, 0.2493, 0.7501], ["Sc", "4e", 0.5, 0.247, 0.2511], ["Sc", "8f", 0.2587, 0.248, 0.4184], ["Zr", "2b", 0.5, 0, 0.0016], ["Ti", "2b", 0.5, 0, 0.4987]], "relaxed_in": "r²SCAN", "starting_structure": "a calculated one from the Alexandria database"}, "values": {"magnetic_order": "ferrimagnetic", "kind_of_order_is_decided_in_this_method": true, "net_moment_μB_per_formula_unit": 7.39, "magnetisation_T": 0.22, "site_moments_μB": {"Sc1": 0.51, "Sc2": 0.53, "Sc3": 0.4, "Sc4": 0.39, "Sc5": 0.46, "Sc6": 0.23, "Sc7": 0.31, "Zr": 0.04, "Ti": -0.84}, "spin_polarisation_at_fermi_level_percent": -2, "list_of_orders": [{"order": "the ground state's order (spins opposed in all of the Sc7–Ti pairs at 3.16 Å, all of the Sc4–Ti pairs at 3.17 Å, none of the Sc3–Sc7 pairs at 3.25 Å and all of the Sc2–Ti pairs at 5.24 Å)", "energy_meV_per_magnetic_atom": -2.0}, {"order": "parallel spins (1.2 μB on Ti)", "energy_meV_per_magnetic_atom": 0}, {"order": "spins opposed in half of the Sc7–Ti pairs at 3.16 Å, half of the Sc4–Ti pairs at 3.17 Å, none of the Sc3–Sc7 pairs at 3.25 Å and half of the Sc2–Ti pairs at 5.24 Å (1.1 μB on Ti)", "energy_meV_per_magnetic_atom": 3.1}]}, "ground_state": {"method": "r²SCAN", "program": "dft", "energy_above_hull_meV_per_atom": 25}, "notes_on_the_results": {"notes": ["By their coarse meshes of k-points, the list's energies can be several meV off.", "The polarisation is averaged over about 0.1 eV, and is negative since it favours the minority spin.", "Spins are parallel out to 3.28 Å, and opposed in all of the Sc2–Ti pairs at 5.24 Å and in none of the Sc1–Sc5 pairs at 5.66 Å. That leaves out the Sc atoms with smaller moments.", "This is the lowest state found from 30 collinear starts. The list's distances and energies, per magnetic atom, are from rougher runs with fewer k-points, on the structure relaxed from parallel spins. With the two compared states relaxed and with the full k-points, this state lies 4.1 meV per magnetic atom below parallel spins. The list leaves out further states, from +5.1 up. The atoms that count as magnetic here are 2/7 of the Sc and all of the Ti."]}}